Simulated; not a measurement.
{"formula": "BaIn2TiF8", "space_group": "P2/m", "property": "band gap", "method": {"name": "HSE06, without phonons or spin–orbit coupling, but for the values that name the coupling", "program": "dft", "known_error": "We have no test on such crystals, and in our tests on other compounds of early transition metals HSE06 was usually wider than the measured gap, mostly an edge of absorption, by 0.4 to 1.0 eV."}, "notes": ["Coordinates of k are in the reciprocal axes of the conventional cell."], "values": {"band_gap_eV": 2.41, "gap_type": "indirect", "valence_top_at": "zone-boundary point k = (0.5, 0, −0.5)", "conduction_bottom_at": "zone-boundary point k = (0.5, 0, 0)", "least_direct_gap_eV": 2.5, "least_direct_gap_at": "zone-boundary point k = (0.5, 0, 0)", "band_gap_with_spin_orbit_eV": 2.4}, "structure": {"cell": {"a": 4.598, "b": 7.566, "c": 6.349, "beta": 92.94}, "sites": [["Ba", "1a", 0, 0, 0], ["In", "2l", 0.5, 0.2592, 0.5], ["Ti", "1b", 0, 0.5, 0], ["F", "2m", 0.4822, 0, 0.2495], ["F", "2n", 0.3399, 0.5, 0.166], ["F", "4o", 0.1266, 0.3139, 0.8244]], "relaxed_in": "r²SCAN+U (U = 1.4 eV on Ti)", "starting_structure": "a calculated one from the Alexandria database"}, "ground_state": {"method": "r²SCAN+U", "program": "dft", "energy_above_hull_meV_per_atom": 127, "band_gap_eV": 1.76, "magnetic_order": "none"}, "notes_on_the_results": {"notes": ["The gap with spin–orbit coupling is HSE06's, less the 0.01 eV that the coupling takes from the gap in r²SCAN on this structure."]}, "run_times": {"this_property": ["HSE06 single point with band energies (12 atoms, 40 k-points, bands at 6 k-points): 19 s on 16 vCPUs (AMD EPYC).", "r²SCAN single point, 2 runs (12 atoms): 8 s (40 k-points) and 14 s (180 k-points) on 4 vCPUs (AMD EPYC).", "r²SCAN single point with band energies (12 atoms, 40 k-points, bands at 101 k-points): 9 s on 16 vCPUs (AMD EPYC).", "r²SCAN single point with band energies, 2 runs (12 atoms, 40 k-points): 10 s (bands at 10 k-points) and 14 s (bands at 43 k-points) on 4 vCPUs (AMD EPYC).", "r²SCAN+SOC single point with band energies (12 atoms, 40 k-points, with a search for the band edges over many further k-points): 13 s on 16 vCPUs (AMD EPYC).", "Together these used 14 vCPU-minutes.", "Of these, the runs added for a hybrid functional (methods run: HSE06) used 5.1 vCPU-minutes.", "Of these, the runs added for a study of the band edges with spin–orbit coupling (methods run: r²SCAN, r²SCAN+SOC) used 8.9 vCPU-minutes.", "A calculation may also rest on runs that weren't added for it."]}}